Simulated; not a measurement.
{"material": "Ca(111) on B-ended VB₂(0001) (aluminium diboride structure)", "family": "metal films on borides", "design": {"metal": "Ca(111)", "substrate": "VB2(0001):B"}, "interface": "Ca(111) on B-ended VB₂(0001) (aluminium diboride structure)", "metal_structure": "fcc", "model": "A clean film on a clean face, at 0 K. It is strained to a common cell with at least six of its atoms to a layer, and never to a smaller one or a multiple of that, even where the two lattices match, so it usually meets the face at many different sites. The work of adhesion is the work to part them, or twice the metal's surface energy if that is less. The contact angle follows from it by the Young–Dupré equation.", "method": "r²SCAN+rVV10 with PAW at 450 eV, in the DFT code. The learned potential PET-MAD searched for the face's reconstruction and the film's placing, and DFT relaxed the lowest that it found, with the ceramic's lower half held and the film's outer layers rigid. There is no dipole correction. Each material's crystal and surface energy, and an insulator's band edges, were calculated once beforehand, and aren't among this design's timed runs.", "check_against_measurements": {"summary": "The work of adhesion was compared with published wetting, mostly read at second hand (Samsonov 1973, Passerone 2006 and 2007, and others). Nearly all is of liquid drops, whose works were divided by 0.78, the median ratio of the liquids' measured tensions to the calculated surface energies. On 18 pairs, changes were 1.21 J/m² off, against 1.36 for predicting none. All 18 were calculated to wet fully, though 13 were measured at over 90°, perhaps on oxidised faces. Each value is then twice the metal's surface energy, whatever the substrate. With one disputed pair, Cu on TiB₂, the method is no better than predicting no change. The height is unchecked. Those pairs are all on TiB₂, ZrB₂ and HfB₂, so the other borides are unchecked, as are films of Sb, Bi and compounds.", "properties": {"work of adhesion": {"bar": "missed, with an error in a change of 1.21 J/m² where at most 0.45 was allowed, and 55% of signs right where 80% were needed", "least_change_taken_as_resolved": "1.3 J/m²"}}}, "caution": "Some of these results are doubtful; see the notes after them.", "work_of_adhesion_J_per_m2": 1.12, "work_to_part_J_per_m2": 3.36, "work_to_part_before_sides_relax_J_per_m2": 3.7, "work_to_part_by_PET_MAD_J_per_m2": 2.95, "given_back_as_sides_relax_J_per_m2": {"film": 0.27, "ceramic": 0.08}, "contact_angle_degrees": 0, "metal_surface_energy_J_per_m2": 0.56, "ceramic_surface_energy_mean_of_both_faces_J_per_m2": 3.79, "first_layer_above_highest_ceramic_atom_angstrom": 2.04, "first_layer_to_nearest_ceramic_atom": {"Ca–B": {"least_angstrom": 2.55, "mean_angstrom": 2.58, "film_atoms": 7, "film_atoms_near_the_least": 7, "near_means_within_angstrom": 0.35}, "Ca–V": {"least_angstrom": 3.65, "mean_angstrom": 3.71, "film_atoms": 7, "film_atoms_near_the_least": 7, "near_means_within_angstrom": 0.35}}, "in_the_top_angstrom_of_a_cell_of_the_bare_face": "2 B", "area_angstrom2": 92.5, "film_principal_strains": [-0.0043, -0.0043], "angle_as_laid_between_film_shortest_in_plane_bond_and_face_shortest_repeat_degrees": 10.9, "k_mesh": [3, 3, 1], "structure_relaxed_by_PET_MAD": {"cell_angstrom": [[8.95, 5.167, 0.0], [-8.95, 5.167, 0.0], [0.0, 0.0, 30.348]], "elements": ["B", "B", "B", "B", "B", "B", "B", "B", "B", "B", "B", "B", "B", "B", "B", "B", "B", "B", "B", "B", "B", "B", "B", "B", "V", "V", "V", "V", "V", "V", "V", "V", "V", "V", "V", "V", "B", "B", "B", "B", "B", "B", "B", "B", "B", "B", "B", "B", "B", "B", "B", "B", "B", "B", "B", "B", "B", "B", "B", "B", "V", "V", "V", "V", "V", "V", "V", "V", "V", "V", "V", "V", "B", "B", "B", "B", "B", "B", "B", "B", "B", "B", "B", "B", "B", "B", "B", "B", "B", "B", "B", "B", "B", "B", "B", "B", "V", "V", "V", "V", "V", "V", "V", "V", "V", "V", "V", "V", "Ca", "Ca", "Ca", "Ca", "Ca", "Ca", "Ca", "Ca", "Ca", "Ca", "Ca", "Ca", "Ca", "Ca", "Ca", "Ca", "Ca", "Ca", "Ca", "Ca", "Ca", "Ca", "Ca", "Ca", "Ca", "Ca", "Ca", "Ca"], "positions_angstrom": [[2.995, 8.627, 12.827], [4.494, 6.032, 12.828], [-3.015, 3.429, 12.926], [-1.519, 6.048, 13.046], [7.45, 6.013, 12.831], [-0.002, 3.414, 13.047], [1.52, 6.046, 13.045], [-0.0, 8.65, 12.923], [-7.453, 6.013, 12.829], [3.015, 3.428, 12.924], [-4.493, 6.033, 12.829], [-2.995, 8.629, 12.828], [-4.492, 4.306, 12.834], [5.956, 6.878, 12.829], [-1.52, 4.294, 13.045], [0.002, 6.925, 13.044], [-0.002, 1.688, 12.922], [1.52, 4.292, 13.044], [3.017, 6.909, 12.921], [1.5, 9.492, 12.831], [-5.956, 6.877, 12.831], [4.494, 4.306, 12.827], [-3.013, 6.913, 12.922], [-1.498, 9.493, 12.826], [-5.967, 5.168, 11.319], [4.476, 7.753, 11.332], [-2.966, 5.169, 11.386], [-1.483, 7.738, 11.386], [-1.483, 2.6, 11.386], [0.001, 5.169, 11.455], [1.483, 7.737, 11.387], [-0.0, 10.335, 11.332], [1.482, 2.599, 11.387], [2.966, 5.168, 11.386], [-4.476, 7.752, 11.332], [5.966, 5.168, 11.316], [-5.97, 3.442, 9.853], [4.469, 6.029, 9.853], [-2.977, 3.45, 9.867], [-1.486, 6.026, 9.89], [-1.49, 0.868, 9.853], [-0.0, 3.453, 9.89], [1.485, 6.026, 9.889], [-0.0, 8.606, 9.867], [1.489, 0.867, 9.854], [2.976, 3.449, 9.867], [-4.47, 6.029, 9.854], [5.97, 3.442, 9.853], [-4.47, 4.308, 9.854], [-2.98, 1.728, 9.853], [-1.486, 4.311, 9.889], [-0.0, 6.884, 9.889], [-0.0, 1.73, 9.867], [1.485, 4.31, 9.889], [2.977, 6.887, 9.867], [-7.461, 4.302, 9.854], [2.98, 1.727, 9.854], [4.469, 4.308, 9.853], [-2.977, 6.887, 9.867], [7.461, 4.302, 9.853], [-5.967, 5.167, 8.37], [-4.475, 2.584, 8.37], [-2.983, 5.167, 8.37], [-1.492, 7.751, 8.37], [-1.492, 2.584, 8.37], [-0.0, 5.167, 8.37], [1.492, 7.751, 8.37], [0.0, 0.0, 8.37], [1.492, 2.584, 8.37], [2.983, 5.167, 8.37], [4.475, 2.584, 8.37], [5.967, 5.167, 8.37], [2.982, 8.613, 6.822], [4.474, 6.029, 6.822], [-2.985, 3.446, 6.822], [-1.493, 6.029, 6.822], [7.457, 6.029, 6.822], [-0.002, 3.446, 6.822], [1.49, 6.029, 6.822], [-0.002, 8.613, 6.822], [1.49, 0.862, 6.822], [2.982, 3.446, 6.822], [-4.477, 6.029, 6.822], [5.965, 3.446, 6.822], [-4.476, 4.307, 6.821], [5.965, 6.891, 6.821], [-1.493, 4.307, 6.821], [-0.001, 6.891, 6.821], [-0.001, 1.723, 6.821], [1.49, 4.307, 6.821], [2.982, 6.891, 6.821], [1.49, 9.474, 6.821], [2.982, 1.723, 6.821], [4.474, 4.307, 6.821], [-2.985, 6.891, 6.821], [7.457, 4.307, 6.821], [-5.969, 5.168, 5.5], [4.473, 7.752, 5.5], [-2.985, 5.168, 5.5], [-1.494, 7.752, 5.5], [-1.494, 2.584, 5.5], [-0.002, 5.168, 5.5], [1.49, 7.752, 5.5], [8.948, 5.168, 5.5], [1.49, 2.584, 5.5], [2.981, 5.168, 5.5], [4.473, 2.584, 5.5], [5.965, 5.168, 5.5], [0.003, 5.174, 15.074], [-1.778, 2.114, 14.992], [3.535, 5.166, 14.987], [-3.491, 5.2, 14.977], [1.769, 8.193, 14.974], [-7.225, 7.302, 14.971], [-1.764, 8.247, 14.99], [2.083, 5.931, 18.473], [-0.429, 3.013, 18.472], [5.957, 5.197, 18.407], [-1.696, 6.65, 18.472], [-4.315, 3.638, 18.368], [-5.462, 7.414, 18.367], [0.792, 9.702, 18.37], [4.246, 6.673, 21.645], [1.688, 3.72, 21.645], [-0.869, 0.768, 21.645], [0.41, 7.411, 21.645], [-2.147, 4.459, 21.645], [-3.426, 8.15, 21.645], [-5.983, 5.197, 21.645], [-0.016, 5.197, 24.848], [-2.574, 2.244, 24.848], [3.82, 4.458, 24.848], [-3.852, 5.935, 24.848], [2.541, 8.15, 24.848], [-7.688, 6.673, 24.848], [-1.295, 8.888, 24.848]]}, "structure_relaxed_by_DFT": {"cell_angstrom": [[8.95, 5.167, 0.0], [-8.95, 5.167, 0.0], [0.0, 0.0, 30.348]], "elements": ["B", "B", "B", "B", "B", "B", "B", "B", "B", "B", "B", "B", "B", "B", "B", "B", "B", "B", "B", "B", "B", "B", "B", "B", "V", "V", "V", "V", "V", "V", "V", "V", "V", "V", "V", "V", "B", "B", "B", "B", "B", "B", "B", "B", "B", "B", "B", "B", "B", "B", "B", "B", "B", "B", "B", "B", "B", "B", "B", "B", "V", "V", "V", "V", "V", "V", "V", "V", "V", "V", "V", "V", "B", "B", "B", "B", "B", "B", "B", "B", "B", "B", "B", "B", "B", "B", "B", "B", "B", "B", "B", "B", "B", "B", "B", "B", "V", "V", "V", "V", "V", "V", "V", "V", "V", "V", "V", "V", "Ca", "Ca", "Ca", "Ca", "Ca", "Ca", "Ca", "Ca", "Ca", "Ca", "Ca", "Ca", "Ca", "Ca", "Ca", "Ca", "Ca", "Ca", "Ca", "Ca", "Ca", "Ca", "Ca", "Ca", "Ca", "Ca", "Ca", "Ca"], "positions_angstrom": [[2.994, 8.625, 12.825], [4.492, 6.031, 12.827], [-3.014, 3.43, 12.918], [-1.517, 6.049, 13.022], [7.452, 6.015, 12.828], [-0.002, 3.415, 13.023], [1.522, 6.044, 13.022], [0.002, 8.648, 12.919], [-7.453, 6.015, 12.826], [3.014, 3.427, 12.919], [-4.49, 6.033, 12.824], [-2.992, 8.627, 12.825], [-4.491, 4.305, 12.834], [5.956, 6.878, 12.821], [-1.52, 4.293, 13.021], [0.003, 6.924, 13.021], [-0.003, 1.689, 12.916], [1.52, 4.29, 13.021], [3.016, 6.905, 12.916], [1.498, 9.49, 12.834], [-5.956, 6.878, 12.835], [4.492, 4.304, 12.822], [-3.011, 6.913, 12.915], [-1.496, 9.49, 12.819], [-5.966, 5.168, 11.327], [4.476, 7.752, 11.338], [-2.972, 5.169, 11.38], [-1.485, 7.743, 11.378], [-1.486, 2.594, 11.378], [0.0, 5.168, 11.448], [1.487, 7.742, 11.38], [0.0, 10.336, 11.338], [1.486, 2.594, 11.38], [2.973, 5.168, 11.378], [-4.475, 7.752, 11.338], [5.967, 5.169, 11.322], [-5.969, 3.441, 9.858], [4.47, 6.03, 9.857], [-2.976, 3.45, 9.87], [-1.484, 6.024, 9.89], [-1.489, 0.866, 9.857], [0.0, 3.454, 9.891], [1.484, 6.025, 9.891], [0.001, 8.604, 9.87], [1.489, 0.866, 9.858], [2.976, 3.45, 9.87], [-4.47, 6.029, 9.857], [5.969, 3.441, 9.857], [-4.47, 4.307, 9.858], [-2.981, 1.727, 9.856], [-1.484, 4.311, 9.89], [0.0, 6.882, 9.89], [0.0, 1.732, 9.87], [1.484, 4.311, 9.89], [2.976, 6.886, 9.87], [-7.461, 4.303, 9.858], [2.981, 1.727, 9.858], [4.47, 4.306, 9.856], [-2.976, 6.886, 9.869], [7.462, 4.303, 9.856], [-5.967, 5.167, 8.37], [-4.475, 2.584, 8.37], [-2.983, 5.167, 8.37], [-1.492, 7.751, 8.37], [-1.492, 2.584, 8.37], [0.0, 5.167, 8.37], [1.492, 7.751, 8.37], [0.0, 0.0, 8.37], [1.492, 2.584, 8.37], [2.983, 5.167, 8.37], [4.475, 2.584, 8.37], [5.967, 5.167, 8.37], [2.982, 8.613, 6.822], [4.474, 6.029, 6.822], [-2.985, 3.446, 6.822], [-1.493, 6.029, 6.822], [7.457, 6.029, 6.822], [-0.002, 3.446, 6.822], [1.49, 6.029, 6.822], [-0.002, 8.613, 6.822], [1.49, 0.862, 6.822], [2.982, 3.446, 6.822], [-4.477, 6.029, 6.822], [5.965, 3.446, 6.822], [-4.476, 4.307, 6.821], [5.965, 6.891, 6.821], [-1.493, 4.307, 6.821], [-0.001, 6.891, 6.821], [-0.001, 1.723, 6.821], [1.49, 4.307, 6.821], [2.982, 6.891, 6.821], [1.49, 9.474, 6.821], [2.982, 1.723, 6.821], [4.474, 4.307, 6.821], [-2.985, 6.891, 6.821], [7.457, 4.307, 6.821], [-5.969, 5.168, 5.5], [4.473, 7.752, 5.5], [-2.985, 5.168, 5.5], [-1.494, 7.752, 5.5], [-1.494, 2.584, 5.5], [-0.002, 5.168, 5.5], [1.49, 7.752, 5.5], [8.948, 5.168, 5.5], [1.49, 2.584, 5.5], [2.981, 5.168, 5.5], [4.473, 2.584, 5.5], [5.965, 5.168, 5.5], [-0.0, 5.174, 15.101], [-1.82, 2.083, 15.063], [3.589, 5.14, 15.066], [-3.524, 5.218, 15.043], [1.802, 8.205, 15.047], [-7.225, 7.265, 15.044], [-1.772, 8.307, 15.067], [2.073, 5.938, 18.456], [-0.405, 3.012, 18.458], [5.956, 5.192, 18.426], [-1.698, 6.621, 18.457], [-4.302, 3.64, 18.4], [-5.47, 7.42, 18.398], [0.791, 9.686, 18.396], [4.248, 6.672, 21.634], [1.691, 3.719, 21.634], [-0.867, 0.766, 21.634], [0.412, 7.41, 21.634], [-2.145, 4.457, 21.634], [-3.424, 8.148, 21.634], [-5.981, 5.196, 21.634], [-0.014, 5.195, 24.837], [-2.572, 2.243, 24.837], [3.822, 4.457, 24.837], [-3.85, 5.934, 24.837], [2.543, 8.148, 24.837], [-7.686, 6.672, 24.837], [-1.293, 8.886, 24.837]]}, "work_of_adhesion_is_capped": "The calculated work to part is larger than the metal's own work of cohesion, so the work of adhesion is the latter. The work to part is the interface's, and a margin of under about 0.1 J/m² doesn't settle which would break first.", "notes_on_the_results": {"warnings": ["The first layer's atoms have moved sideways against one another by 0.7 Å in rms, so that layer has turned or rearranged under the rest of the film, and the results are for that structure. In PET-MAD this placing takes 2.95 J/m² to part, against a median of 2.95 for all 16."]}, "run_times": ["search of a film's placings with PET-MAD (136 atoms): 95 s on 16 vCPUs (AMD EPYC).", "r²SCAN+rVV10 relaxation of a slab, 5 runs (28 to 136 atoms): 27 to 282 s each on 16 vCPUs (AMD EPYC, Intel Xeon)."]}